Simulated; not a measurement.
{"formula": "Rb2PbBe2F8", "space_group": "R-3m", "property": "spin–orbit splittings at the band edges", "method": {"name": "r²SCAN with spin–orbit coupling", "program": "dft", "known_error": "In our tests on 11 semiconductors with no atom heavier than tellurium, r²SCAN's split-off energies were typically 5% under the measured ones (in Carrier and Wei, arXiv:cond-mat/0403409), while its gaps are usually too narrow, and its spin splittings have had only one test against measurement (Sakano et al., arXiv:1205.3005)."}, "notes": ["The bands, and so the gap, were made self-consistent with spin–orbit coupling, with no atom moved.", "The crystal has an inversion, which with time reversal keeps every level twofold, so no band's spins are split.", "Coordinates of k are in the reciprocal axes of the conventional cell.", "The remaining notes are on the crystal's structure and ground state.", "Without spin–orbit coupling, the gap in r²SCAN of a halide of Tl or Pb is typically about 10% too narrow.", "With spin–orbit coupling a gap in r²SCAN is usually too narrow, so it needn't be nearer the real one than the gap without."], "structure": {"cell": {"a": 5.496, "c": 21.408}, "sites": [["Rb", "6c", 0, 0, 0.202], ["Pb", "3a", 0, 0, 0], ["Be", "6c", 0, 0, 0.3983], ["F", "6c", 0, 0, 0.327], ["F", "18h", 0.1544, 0.8456, 0.5771]], "relaxed_in": "r²SCAN", "starting_structure": "a calculated one, made by putting other elements into a structure from the Materials Project or the Crystallography Open Database and relaxing it with the learned potential PET-OMat"}, "values": {"r²SCAN_gap_without_the_coupling_eV": 6.17, "r²SCAN_gap_with_the_coupling_eV": 5.45, "valence_top_at": "near k = (0.31, 0.36, 0.49)", "conduction_bottom_at": "zone-boundary point k = (0.5, 0, 0.5)", "valence_spin_splitting_meV": 0, "valence_spin_splitting_coefficient_α_eV_Å": 0, "conduction_spin_splitting_meV": 0, "conduction_spin_splitting_coefficient_α_eV_Å": 0}, "ground_state": {"method": "r²SCAN", "program": "dft", "energy_above_hull_meV_per_atom": 0, "magnetic_order": "none"}, "notes_on_the_results": {"notes": ["Without the coupling, the conduction edge at the zone-boundary point k = (0.5, 0, 0.5) has three levels within 2.10 eV. With it, the second pair of levels there lies 1.77 eV higher than the first, and the third 3.03 eV higher. The closest fit to one threefold level has a split-off energy of 1.88 eV. That doesn't count as a value, since levels so far apart may be unrelated, and fit by chance.", "Without the coupling, the valence edge isn't a threefold level that lies clear of the other bands, so it gets no split-off energy."]}, "run_times": {"this_property": ["r²SCAN+SOC single point with band energies (13 atoms, 108 k-points, with a search for the band edges over many further k-points): 7 s on 16 vCPUs (Intel Xeon)."]}}